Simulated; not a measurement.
{"formula": "Y6Si2Te3S", "space_group": "C2/m", "property": "Bader charges", "method": {"name": "r²SCAN+rVV10, with Bader's analysis of the density", "program": "our DFT code", "known_error": "In our tests on over 100 crystals, our DFT code's and VASP's mean charges of an element differed by 0.01 e in the median, and by about 0.3 e at most, in perchlorates, where our DFT code's match a calculation with all the electrons."}, "notes": ["A Bader charge is not an oxidation state: in a salt it's usually smaller, and in an alloy it also counts how the atoms share the space.", "Our own script averages the atoms' charges, and gives any maximum of the density on a bond between two like atoms of a non-metal or metalloid to those atoms.", "Electrons between the atoms, as in an electride, count as an atom's unless the density has a maximum there.", "The values leave out spin–orbit coupling."], "values": {"mean_charges_e": {"Y": 1.71, "Si": -2.18, "Te": -1.42, "S": -1.65}, "mean_basin_volumes_Å3": {"Y": 16.4, "Si": 34.6, "Te": 39.7, "S": 29.6}}, "structure": {"cell": {"a": 18.492, "b": 4.166, "c": 8.509, "beta": 105.14}, "sites": [["Y", "4i", 0.1609, 0, 0.6031], ["Y", "4i", 0.1734, 0, 0.0652], ["Y", "4i", 0.4903, 0, 0.2663], ["Si", "4i", 0.3343, 0, 0.1697], ["Te", "2a", 0, 0, 0], ["Te", "4i", 0.3355, 0, 0.6658], ["S", "2c", 0, 0, 0.5]], "relaxed_in": "r²SCAN+rVV10", "starting_structure": "a calculated one from the Alexandria database"}, "ground_state": {"method": "r²SCAN+rVV10", "program": "our DFT code", "energy_above_hull_meV_per_atom": 19, "magnetic_order": "none"}, "run_times": {"this_property": ["Our DFT code, r²SCAN+rVV10 single point with Bader charges (12 atoms, 288 k-points): 19 s on 16 vCPUs (AMD EPYC)."]}}